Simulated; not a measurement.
{"guest": "Mn", "face": "Ru(10-15)", "about": "Mn in place of Ru, from the face inwards. That bears on whether it gathers at the face of a growing film of Ru, or is buried in it. The face was cut from the crystal with a = 2.71, c = 4.28 Å. It has narrow (0001) terraces, between steps of both close-packed sorts.", "method": "Plane-wave PAW DFT in VASP 6.6.1, with its usual datasets at 450 eV. rev-vdW-DF2 made the structures, from the proposals of the learned potential PET-MAD. RPBE, BEEF-vdW and r²SCAN+rVV10 are single points on those, with all lengths scaled to each one's own lattice. The face is an ideal one, in a small cell with no other defect, and energies are electronic unless they say otherwise. The slab is Ru78, 9.6 Å thick with its lowest 21 atoms held, in a cell of 1.01 nm² by 23.3 Å. Its k-mesh is 2×3 shifted for structures and 3×4 shifted for energies, which are extrapolated from a Gaussian smearing of 0.2 eV, and have a dipole correction. The guest's runs have spin, starting with a moment on the guest or from another method's orbitals, and rev-vdW-DF2's nonlocal term has its form for spin. Against rev-vdW-DF2's, lengths are +0.9% in RPBE, +0.8% in BEEF-vdW, -0.3% in r²SCAN+rVV10. The guest is counted from a free Mn atom, in the gas, and the atom that it replaces from solid Ru.", "search": "One Ru atom was replaced in each of 4 of its planes. At each site, PET-MAD relaxed 32 starts up to 1.5 Å off the site, and DFT the lowest one or two that stayed within 2.4 Å of it and left the other atoms on theirs. Any structure in which whole planes of the film had slid was set aside, even if lower, since these values are for the unfaulted film. The guest may be lower between the atoms, on top of the face, or where a neighbour has filled the site, none of which is sought here, and nor is any barrier.", "known_errors": ["Our check against measurements, mostly quoted ones, had only lone atoms in pure metals, with no halogen and only two on a lattice site. It added the interstitials' zero-point energies. For the deepest H's energy against the enthalpy of solution in the bulk, in 14 cases (H), rev-vdW-DF2 was off by a mean 0.11 eV (24% of their mean size), and by 21% in the changes between them, which met our mark. The first figure is 42% in RPBE, 52% in BEEF-vdW and 23% in r²SCAN+rVV10. For the face's state against the deepest, beside the enthalpy of segregation, in 15 cases (C, S, Si and H), rev-vdW-DF2 was off by a mean 0.29 eV (23% of their mean size), and by 56% in the changes between them, which missed our mark. The first figure is 25% in RPBE, 25% in BEEF-vdW and 30% in r²SCAN+rVV10. Those on a lattice site were off by 0.70 eV (50%) and 0.75 eV (79%), against measurements that we had marked beforehand as weak.", "In random samples, the differences between a case's states and tops moved by a mean 0.01 eV (1% of their mean size) and at most 0.10 eV, in 174 cases, with two more k-points each way in rev-vdW-DF2. Lone atoms' formation energies then moved by a mean 0.01 eV (1% of their mean size) and at most 0.14 eV, in 171 cases. The Bader charges' grid wasn't tested.", "Our DFT code, a second code with its own datasets, differed on the energies between states and tops by a mean 0.02 eV (1% of their mean size) and at most 0.14 eV, in 122 cases, and in r²SCAN+rVV10 by a mean 0.02 eV (1% of their mean size) and at most 0.15 eV, in 122 cases. It didn't repeat the formation energies.", "On lattice sites, a larger slab moved those differences in rev-vdW-DF2 by a mean 0.11 eV (13% of their mean size) and at most 0.53 eV, in 18 cases, and the formation energies by a mean 0.09 eV (5% of their mean size) and at most 0.59 eV, in 20 cases.", "Between the atoms, a larger slab moved those differences in rev-vdW-DF2 by a mean 0.08 eV (4% of their mean size) and at most 0.37 eV, in 9 cases, and the formation energies by a mean 0.05 eV (4% of their mean size) and at most 0.20 eV, in 9 cases.", "With three times the starts, on the same potential, 1 of 119 states and 1 of 15 tops were new or over 0.05 eV lower."], "sites": [{"the_guest_lies": "in the site", "formation_energy_eV": {"rev-vdW-DF2": -4.33, "RPBE": -3.73, "BEEF-vdW": -3.84, "r²SCAN+rVV10": -4.36, "range": "0.63 eV, 15% of their mean size", "signs": "agree"}, "energy_over_that_at_3.9_Å_eV": {"rev-vdW-DF2": -0.43, "RPBE": -0.48, "BEEF-vdW": -0.5, "r²SCAN+rVV10": -0.89, "range": "0.46 eV, 80% of their mean size", "signs": "agree"}, "in_rev-vdW-DF2": {"height_over_the_clean_face's_outermost_atoms_Å": 0.05, "nearest_neighbours_Å": {"Ru": [2.57, 2.61, 2.61, 2.71, 2.71, 2.73, 2.74]}, "bader_charge_e": 0.49, "largest_move_of_a_film_atom_Å": 0.05, "change_of_the_cell's_moment_μB": 3.0, "it_and_its_neighbours_Å": "Mn 0.00 0.00 0.05; Ru 0.71 0.08 -2.42; Ru -1.65 1.18 -1.60; Ru -1.36 -1.51 -1.60; Ru 2.33 -1.12 -0.76; Ru 2.03 1.60 -0.76; Ru -0.25 2.72 -0.01; Ru 0.35 -2.71 -0.01"}}, {"the_guest_lies": "in the site", "formation_energy_eV": {"rev-vdW-DF2": -4.15, "RPBE": -3.55, "BEEF-vdW": -3.65, "r²SCAN+rVV10": -4.06, "range": "0.60 eV, 16% of their mean size", "signs": "agree"}, "energy_over_that_at_3.9_Å_eV": {"rev-vdW-DF2": -0.25, "RPBE": -0.3, "BEEF-vdW": -0.31, "r²SCAN+rVV10": -0.59, "range": "0.34 eV, 94% of their mean size", "signs": "agree"}, "in_rev-vdW-DF2": {"height_over_the_clean_face's_outermost_atoms_Å": -0.73, "nearest_neighbours_Å": {"Ru": [2.59, 2.59, 2.6, 2.6, 2.6, 2.7, 2.7, 2.73, 2.73]}, "bader_charge_e": 0.52, "largest_move_of_a_film_atom_Å": 0.03, "change_of_the_cell's_moment_μB": 2.1, "it_and_its_neighbours_Å": "Mn 0.00 0.00 -0.73; Ru -2.23 1.10 -0.01; Ru -1.94 -1.56 -0.01; Ru 0.74 0.08 -3.22; Ru -1.57 1.18 -2.43; Ru -1.28 -1.50 -2.43; Ru 2.34 -1.11 -1.48; Ru 2.05 1.58 -1.48; Ru -0.31 2.71 -0.76; Ru 0.28 -2.71 -0.76"}}, {"the_guest_lies": "in the site", "formation_energy_eV": {"rev-vdW-DF2": -4.16, "RPBE": -3.46, "BEEF-vdW": -3.56, "r²SCAN+rVV10": -3.71, "range": "0.70 eV, 19% of their mean size", "signs": "agree"}, "energy_over_that_at_3.9_Å_eV": {"rev-vdW-DF2": -0.26, "RPBE": -0.22, "BEEF-vdW": -0.23, "r²SCAN+rVV10": -0.24, "range": "0.04 eV, 17% of their mean size", "signs": "agree"}, "in_rev-vdW-DF2": {"height_over_the_clean_face's_outermost_atoms_Å": -2.3, "nearest_neighbours_Å": {"Ru": [2.47, 2.47, 2.51, 2.63, 2.63, 2.64, 2.67, 2.67, 2.7, 2.7, 2.72, 2.72]}, "bader_charge_e": 0.51, "largest_move_of_a_film_atom_Å": 0.08, "change_of_the_cell's_moment_μB": 0.9, "it_and_its_neighbours_Å": "Mn 0.00 0.00 -2.30; Ru 0.14 -1.31 -0.21; Ru -0.15 1.30 -0.21; Ru 2.09 0.22 -0.92; Ru -1.61 1.17 -4.01; Ru -1.33 -1.49 -4.01; Ru 0.69 0.07 -4.85; Ru 2.00 1.57 -3.10; Ru 2.29 -1.11 -3.10; Ru 0.28 -2.69 -2.31; Ru -0.31 2.68 -2.31; Ru -2.06 -1.57 -1.48; Ru -2.35 1.09 -1.48"}}, {"the_guest_lies": "in the site", "formation_energy_eV": {"rev-vdW-DF2": -3.9, "RPBE": -3.25, "BEEF-vdW": -3.34, "r²SCAN+rVV10": -3.47, "range": "0.65 eV, 19% of their mean size", "signs": "agree"}, "in_rev-vdW-DF2": {"height_over_the_clean_face's_outermost_atoms_Å": -3.9, "nearest_neighbours_Å": {"Ru": [2.61, 2.61, 2.64, 2.64, 2.64, 2.65, 2.69, 2.69, 2.7, 2.7, 2.7, 2.7]}, "bader_charge_e": 0.48, "largest_move_of_a_film_atom_Å": 0.04, "change_of_the_cell's_moment_μB": 1.0, "it_and_its_neighbours_Å": "Mn 0.00 0.00 -3.90; Ru -1.29 -1.49 -5.62; Ru -1.58 1.17 -5.62; Ru 2.18 0.24 -2.43; Ru -0.15 1.33 -1.62; Ru 0.13 -1.33 -1.62; Ru 0.73 0.08 -6.44; Ru -2.32 1.10 -3.11; Ru -2.03 -1.57 -3.11; Ru 2.04 1.58 -4.69; Ru 2.33 -1.10 -4.69; Ru -0.29 2.68 -3.89; Ru 0.29 -2.68 -3.89"}}], "doubts": ["Some of these results are doubtful; see the notes after them."], "notes_on_the_results": {"doubts": ["The state at 0.8 Å has a moment in r²SCAN+rVV10 that differs from rev-vdW-DF2's by over 0.8 μB, so that method's structure may differ too.", "The state at 2.3 Å has a moment in r²SCAN+rVV10 that differs from rev-vdW-DF2's by over 0.8 μB, so that method's structure may differ too."]}, "run_times": ["rev-vdW-DF2 single points on a crystal at several volumes in VASP (2 atoms): 370 s on 16 vCPUs (AMD EPYC).", "RPBE single points on a crystal at several volumes in VASP (2 atoms): 45 s on 16 vCPUs (AMD EPYC).", "BEEF-vdW single points on a crystal at several volumes in VASP (2 atoms): 384 s on 16 vCPUs (AMD EPYC).", "r²SCAN+rVV10 single points on a crystal at several volumes in VASP (2 atoms): 132 s on 16 vCPUs (AMD EPYC).", "a search with the learned potential PET-MAD, 5 runs (78 atoms): 39 to 67 s each on 16 vCPUs (AMD EPYC, Intel Xeon).", "rev-vdW-DF2 relaxation of a slab in VASP, with the learned potential PET-MAD choosing the steps, 6 runs (78 atoms): 2,006 to 6,311 s each on 16 vCPUs (AMD EPYC, Intel Xeon).", "rev-vdW-DF2 single point on a slab in VASP, with Bader's charges by critic2, 5 runs (78 atoms): 1,188 to 3,370 s each on 16 vCPUs (AMD EPYC, Intel Xeon).", "RPBE, BEEF-vdW and r²SCAN+rVV10 single points on a slab in VASP, 3 runs (78 atoms): 9,181 to 17,706 s each on 16 vCPUs (AMD EPYC, Intel Xeon).", "rev-vdW-DF2 test for spin in VASP (78 atoms): 2,540 s on 16 vCPUs (AMD EPYC).", "a run of VASP, with no result as it ran out of memory, 2 runs: 36,064 to 38,007 s each on 16 vCPUs (AMD EPYC).", "RPBE, BEEF-vdW and r²SCAN+rVV10 single points on a slab in VASP, 2 runs (78 atoms): 14,375 to 30,686 s each on 32 vCPUs (AMD EPYC).", "rev-vdW-DF2 relaxation of a molecule, and its single points in four functionals, in VASP, 2 runs (1 to 2 atoms): 132 to 882 s each on 16 vCPUs (AMD EPYC)."]}